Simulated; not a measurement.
{"material": "monolayer α-In₂Se₃ (octahedral In down) on RhTe₂", "family": "contacts to monolayer semiconductors", "design": {"channel": "octa-down-In2Se3", "contact": "RhTe2", "face": null}, "system": "monolayer α-In₂Se₃ (octahedral In down) on RhTe₂", "channel": "α-In₂Se₃ (octahedral In down)", "contact": "RhTe₂", "contact_structure": "1T", "contact_face": "(0001)", "method": "One unstrained sheet on a slab of the contact, relaxed in r²SCAN+rVV10 by our DFT code, with 0.1 eV of Gaussian smearing, from a structure that the learned potential PET-MAD had chosen and relaxed. The free sheet's HSE06 band edges, with spin–orbit shifts from r²SCAN in VASP, are placed by the electrostatic potential at the sheet's innermost atoms. The values are the cells' weighted mean.", "check_against_measurements": {"summary": "Against published spectra of 18 monolayers on clean conductors (such as those of Bruix et al.), hole barriers were 0.20 eV off (root mean square, and 0.64 at worst), and the change from one channel to another 0.13 eV off, while three monolayer transistors' electron barriers (Xing et al. and Liu et al.) were 0.16 to 0.63 eV under the calculated ones. The change from one contact to another is much less sure: in those spectra it was 0.23 eV off, no better than predicting no change (0.20), and in devices, mostly of thicker flakes that were calculated as one sheet, it was 0.34 eV off against 0.42, a gain that rests on one laboratory's series, with only 5 of 14 large calculated changes measured at half their size or more. One more measured contact gave no result, as its relaxation didn't settle. A later comparison, with one spectrum each of MoSSe, WSSe, PtTe₂, phosphorene, arsenene and PbI₂ (such as that of Sakano et al.), was worse: their hole barriers were 0.38 eV off (0.73 for phosphorene), and a change of channel 0.41 eV, against 0.73 for predicting none. Beyond those, only the dichalcogenides of Mo and W, PtSe₂, InSe and GaSe were compared. The other properties, the metallic compounds and most of the other contacts weren't.", "properties": {"electron barrier": {"bar": "missed, with an error of 0.23 eV in a change of contact in spectra, against 0.20 for predicting no change, though it met the bar in devices and, over all the spectra, for a change of channel", "least_change_taken_as_resolved": "0.45 eV"}, "hole barrier": {"bar": "missed, with an error of 0.23 eV in a change of contact in spectra, against 0.20 for predicting no change, though it met the bar in devices and, over all the spectra, for a change of channel", "least_change_taken_as_resolved": "0.45 eV"}}, "failed": {"a barrier's change between two contacts, against spectra": "an error in a change of 0.23 eV, against a bar of 0.40 and 0.20 for predicting no change, though it beat that against devices"}}, "limits": "This is an ideal, clean and static contact to an undoped sheet, unlike a metal that is evaporated straight onto one. The free sheet's edges are moved rigidly, which leaves out the contact's screening of the gap and the mixing of their states. Barriers read from transistors can be far lower. Only pure Fe, Co and Ni have spin, and no charge density wave is looked for, though a contact's free top layer can relax into one. The sheet can shift one thin slab's work function by up to about 0.3 eV.", "notes": ["its edges are moved with the potential at its middle, so once carriers enter a band that lies on one side, the barriers can be off by about 0.3 eV"], "caution": "Some of these results are doubtful; see the notes after them.", "definitions": "The electron barrier is the sheet's conduction edge less the Fermi level, and the hole barrier the Fermi level less its valence edge. The spacing is between the two facing planes of atoms. The work of separation parts the two without letting either relax.", "free_sheet": {"structure": "α", "lattice_A": [4.028, 4.028], "ionisation_energy_eV": 6.893, "electron_affinity_eV": 5.355}, "values": {"electron_barrier_eV": -0.101, "hole_barrier_eV": 1.639, "work_function_of_slab_underside_eV": 5.155, "vacuum_level_change_on_adding_sheet_eV": -1.15, "rigid_work_of_separation_J_per_m2": 0.325, "spacing_between_outer_planes_A": 3.215}, "cells": [{"contact_thickness": "2 layers", "contact_strains": [0.0274, 0.0274], "area_A2": 14.05, "weight": 0.32, "values": {"electron_barrier_eV": -0.189, "hole_barrier_eV": 1.727, "work_function_of_slab_underside_eV": 5.091, "vacuum_level_change_on_adding_sheet_eV": -1.145, "rigid_work_of_separation_J_per_m2": 0.406, "spacing_between_outer_planes_A": 2.928}, "largest_force_eV_per_A": 0.016, "structure_from_learned_potential": {"cell_A": [[4.028, 0.0, 0.0], [-2.014, 3.488, 0.0], [0.0, 0.0, 31.532]], "symbols": ["Se", "In", "Se", "In", "Se", "Te", "Rh", "Te", "Te", "Rh", "Te"], "positions_A": [[0.11, 2.395, 24.532], [0.11, 4.721, 23.296], [0.073, 4.71, 20.775], [2.072, 3.54, 19.111], [0.059, 2.377, 17.774], [0.058, 0.024, 14.894], [2.072, 1.184, 13.621], [0.065, 2.352, 12.312], [0.0, 0.0, 9.603], [2.014, 1.163, 8.314], [0.0, 2.326, 7.0]]}, "structure_after_dft": {"cell_A": [[4.028, 0.0, 0.0], [-2.014, 3.488, 0.0], [0.0, 0.0, 31.532]], "symbols": ["Se", "In", "Se", "In", "Se", "Te", "Rh", "Te", "Te", "Rh", "Te"], "positions_A": [[0.087, 2.385, 24.505], [0.088, 4.71, 23.271], [0.072, 4.7, 20.752], [2.081, 3.534, 19.088], [0.066, 2.371, 17.754], [0.028, 0.019, 14.826], [2.041, 1.18, 13.589], [0.027, 2.343, 12.247], [0.0, 0.0, 9.699], [2.014, 1.163, 8.385], [0.0, 2.326, 7.104]]}}, {"contact_thickness": "2 layers", "contact_strains": [-0.0129, -0.0129], "area_A2": 168.6, "weight": 0.68, "values": {"electron_barrier_eV": -0.059, "hole_barrier_eV": 1.597, "work_function_of_slab_underside_eV": 5.185, "vacuum_level_change_on_adding_sheet_eV": -1.152, "rigid_work_of_separation_J_per_m2": 0.287, "spacing_between_outer_planes_A": 3.351}, "largest_force_eV_per_A": 0.008, "structure_from_learned_potential": {"cell_A": [[0.0, 13.953, 0.0], [-12.083, -6.976, 0.0], [0.0, 0.0, 32.397]], "symbols": ["Se", "In", "Se", "In", "Se", "Se", "In", "Se", "In", "Se", "Se", "In", "Se", "In", "Se", "Se", "In", "Se", "In", "Se", "Se", "In", "Se", "In", "Se", "Se", "In", "Se", "In", "Se", "Se", "In", "Se", "In", "Se", "Se", "In", "Se", "In", "Se", "Se", "In", "Se", "In", "Se", "Se", "In", "Se", "In", "Se", "Se", "In", "Se", "In", "Se", "Se", "In", "Se", "In", "Se", "Te", "Te", "Te", "Te", "Te", "Te", "Te", "Te", "Te", "Te", "Te", "Te", "Te", "Rh", "Rh", "Rh", "Rh", "Rh", "Rh", "Rh", "Rh", "Rh", "Rh", "Rh", "Rh", "Rh", "Te", "Te", "Te", "Te", "Te", "Te", "Te", "Te", "Te", "Te", "Te", "Te", "Te", "Te", "Te", "Te", "Te", "Te", "Te", "Te", "Te", "Te", "Te", "Te", "Te", "Te", "Rh", "Rh", "Rh", "Rh", "Rh", "Rh", "Rh", "Rh", "Rh", "Rh", "Rh", "Rh", "Rh", "Te", "Te", "Te", "Te", "Te", "Te", "Te", "Te", "Te", "Te", "Te", "Te", "Te"], "positions_A": [[-21.912, 3.593, 25.384], [-21.916, 5.915, 24.136], [-21.924, 5.925, 21.62], [-19.912, 4.76, 19.949], [-21.953, 3.609, 18.647], [-17.885, 3.584, 25.365], [-17.896, 5.914, 24.137], [-17.891, 5.901, 21.62], [-15.864, 4.719, 19.955], [-17.891, 3.597, 18.608], [-19.904, 7.074, 25.381], [-19.906, 9.393, 24.132], [-19.901, 9.403, 21.617], [-17.901, 8.216, 19.957], [-19.908, 7.069, 18.606], [-21.913, 10.555, 25.383], [-21.917, 12.884, 24.156], [-21.897, 12.897, 21.639], [-19.888, 11.74, 19.944], [-21.892, 10.581, 18.627], [-15.882, 7.069, 25.387], [-15.881, 9.393, 24.149], [-15.893, 9.396, 21.632], [-13.878, 8.218, 20.015], [-15.867, 7.037, 18.652], [-17.896, 10.564, 25.372], [-17.893, 12.881, 24.123], [-17.888, 12.9, 21.601], [-15.905, 11.719, 19.937], [-17.9, 10.538, 18.612], [-19.894, 14.052, 25.372], [-19.91, 16.38, 24.138], [-19.893, 16.392, 21.62], [-17.884, 15.226, 19.914], [-19.915, 14.086, 18.626], [-11.844, 7.071, 25.397], [-11.849, 9.4, 24.166], [-11.858, 9.415, 21.65], [-9.829, 8.269, 20.002], [-11.837, 7.082, 18.696], [-13.87, 10.567, 25.383], [-13.858, 12.885, 24.131], [-13.88, 12.892, 21.61], [-11.88, 11.74, 19.965], [-13.896, 10.531, 18.654], [-15.878, 14.049, 25.354], [-15.876, 16.378, 24.123], [-15.871, 16.366, 21.601], [-13.864, 15.2, 19.924], [-15.883, 14.04, 18.589], [-11.848, 14.048, 25.372], [-11.84, 16.375, 24.136], [-11.84, 16.366, 21.618], [-9.827, 15.217, 19.936], [-11.854, 14.052, 18.61], [-13.861, 17.525, 25.374], [-13.862, 19.863, 24.163], [-13.856, 19.846, 21.646], [-11.818, 18.689, 19.994], [-13.822, 17.532, 18.63], [-0.018, -0.012, 15.332], [-0.852, 3.788, 15.385], [-3.733, 1.158, 15.391], [-6.495, -1.579, 15.457], [-9.232, -4.333, 15.399], [-1.841, 7.535, 15.48], [-4.619, 4.858, 15.468], [-7.457, 2.159, 15.461], [-10.17, -0.552, 15.45], [-2.848, 11.31, 15.432], [-5.577, 8.568, 15.488], [-8.383, 5.833, 15.429], [-11.207, 3.177, 15.425], [-1.549, 1.659, 13.987], [-2.454, 5.401, 14.038], [-5.317, 2.762, 14.007], [-8.025, 0.017, 13.993], [-10.747, -2.691, 13.988], [-3.418, 9.119, 14.056], [-6.204, 6.43, 14.045], [-9.04, 3.703, 13.994], [-11.767, 1.005, 14.009], [-4.357, -1.007, 13.999], [-7.051, -3.745, 14.022], [-9.886, 7.471, 14.0], [-0.675, 11.758, 14.0], [-2.173, -0.511, 12.587], [-3.124, 3.272, 12.6], [-5.886, 0.609, 12.567], [-8.587, -2.138, 12.572], [-11.424, -4.835, 12.588], [-4.036, 6.981, 12.623], [-6.884, 4.324, 12.581], [-9.619, 1.565, 12.562], [-0.278, 5.852, 12.58], [-4.905, 10.766, 12.596], [-7.713, 8.064, 12.606], [-10.574, 5.331, 12.586], [-1.248, 9.595, 12.601], [0.0, 0.0, 9.85], [-0.93, 3.756, 9.85], [-3.718, 1.073, 9.85], [-6.506, -1.61, 9.85], [-9.295, -4.293, 9.85], [-1.859, 7.513, 9.85], [-4.648, 4.83, 9.85], [-7.436, 2.147, 9.85], [-10.224, -0.537, 9.85], [-2.788, 11.27, 9.85], [-5.577, 8.586, 9.85], [-8.366, 5.903, 9.85], [-11.154, 3.22, 9.85], [-1.549, 1.61, 8.45], [-2.479, 5.366, 8.45], [-5.267, 2.683, 8.45], [-8.056, 0.0, 8.45], [-10.844, -2.683, 8.45], [-3.408, 9.123, 8.45], [-6.197, 6.44, 8.45], [-8.985, 3.756, 8.45], [-11.774, 1.073, 8.45], [-4.338, -1.073, 8.45], [-7.126, -3.756, 8.45], [-9.915, 7.513, 8.45], [-0.62, 11.806, 8.45], [-2.169, -0.537, 7.0], [-3.098, 3.22, 7.0], [-5.887, 0.537, 7.0], [-8.675, -2.147, 7.0], [-11.464, -4.83, 7.0], [-4.028, 6.976, 7.0], [-6.816, 4.293, 7.0], [-9.605, 1.61, 7.0], [-0.31, 5.903, 7.0], [-4.957, 10.733, 7.0], [-7.746, 8.05, 7.0], [-10.534, 5.366, 7.0], [-1.239, 9.66, 7.0]]}, "structure_after_dft": {"cell_A": [[0.0, 13.953, 0.0], [-12.083, -6.976, 0.0], [0.0, 0.0, 32.397]], "symbols": ["Se", "In", "Se", "In", "Se", "Se", "In", "Se", "In", "Se", "Se", "In", "Se", "In", "Se", "Se", "In", "Se", "In", "Se", "Se", "In", "Se", "In", "Se", "Se", "In", "Se", "In", "Se", "Se", "In", "Se", "In", "Se", "Se", "In", "Se", "In", "Se", "Se", "In", "Se", "In", "Se", "Se", "In", "Se", "In", "Se", "Se", "In", "Se", "In", "Se", "Se", "In", "Se", "In", "Se", "Te", "Te", "Te", "Te", "Te", "Te", "Te", "Te", "Te", "Te", "Te", "Te", "Te", "Rh", "Rh", "Rh", "Rh", "Rh", "Rh", "Rh", "Rh", "Rh", "Rh", "Rh", "Rh", "Rh", "Te", "Te", "Te", "Te", "Te", "Te", "Te", "Te", "Te", "Te", "Te", "Te", "Te", "Te", "Te", "Te", "Te", "Te", "Te", "Te", "Te", "Te", "Te", "Te", "Te", "Te", "Rh", "Rh", "Rh", "Rh", "Rh", "Rh", "Rh", "Rh", "Rh", "Rh", "Rh", "Rh", "Rh", "Te", "Te", "Te", "Te", "Te", "Te", "Te", "Te", "Te", "Te", "Te", "Te", "Te"], "positions_A": [[-21.911, 3.594, 25.445], [-21.916, 5.915, 24.194], [-21.92, 5.917, 21.678], [-19.91, 4.756, 19.994], [-21.953, 3.603, 18.7], [-17.884, 3.584, 25.416], [-17.895, 5.916, 24.19], [-17.89, 5.901, 21.674], [-15.869, 4.722, 20.003], [-17.894, 3.592, 18.654], [-19.904, 7.074, 25.437], [-19.907, 9.393, 24.188], [-19.903, 9.4, 21.673], [-17.898, 8.217, 20.004], [-19.91, 7.069, 18.656], [-21.914, 10.555, 25.441], [-21.918, 12.886, 24.215], [-21.902, 12.89, 21.7], [-19.888, 11.733, 19.995], [-21.895, 10.58, 18.679], [-15.884, 7.067, 25.446], [-15.882, 9.39, 24.208], [-15.894, 9.399, 21.693], [-13.874, 8.223, 20.076], [-15.863, 7.042, 18.704], [-17.899, 10.567, 25.428], [-17.896, 12.881, 24.174], [-17.89, 12.897, 21.654], [-15.898, 11.721, 19.99], [-17.892, 10.537, 18.664], [-19.894, 14.056, 25.424], [-19.911, 16.383, 24.191], [-19.89, 16.386, 21.673], [-17.883, 15.221, 19.962], [-19.914, 14.077, 18.677], [-11.845, 7.071, 25.461], [-11.851, 9.4, 24.23], [-11.852, 9.409, 21.717], [-9.827, 8.259, 20.052], [-11.841, 7.084, 18.747], [-13.875, 10.569, 25.443], [-13.858, 12.883, 24.185], [-13.879, 12.891, 21.666], [-11.872, 11.739, 20.026], [-13.885, 10.534, 18.713], [-15.881, 14.051, 25.401], [-15.874, 16.379, 24.171], [-15.874, 16.363, 21.65], [-13.863, 15.204, 19.973], [-15.879, 14.041, 18.642], [-11.851, 14.047, 25.429], [-11.838, 16.374, 24.192], [-11.846, 16.363, 21.676], [-9.83, 15.216, 19.991], [-11.851, 14.053, 18.663], [-13.862, 17.522, 25.428], [-13.859, 19.864, 24.223], [-13.862, 19.846, 21.708], [-11.823, 18.693, 20.046], [-13.825, 17.54, 18.683], [-0.02, -0.015, 15.243], [-0.866, 3.777, 15.291], [-3.735, 1.143, 15.294], [-6.509, -1.582, 15.36], [-9.249, -4.331, 15.301], [-1.843, 7.526, 15.369], [-4.627, 4.853, 15.361], [-7.452, 2.156, 15.37], [-10.179, -0.549, 15.356], [-2.847, 11.304, 15.33], [-5.582, 8.568, 15.371], [-8.39, 5.836, 15.33], [-11.2, 3.181, 15.326], [-1.555, 1.645, 13.889], [-2.467, 5.39, 13.932], [-5.316, 2.748, 13.913], [-8.036, 0.023, 13.909], [-10.771, -2.68, 13.899], [-3.414, 9.118, 13.949], [-6.211, 6.429, 13.94], [-9.024, 3.704, 13.904], [-11.766, 1.016, 13.915], [-4.367, -1.025, 13.907], [-7.07, -3.741, 13.926], [-9.891, 7.478, 13.9], [-0.668, 11.761, 13.903], [-2.179, -0.524, 12.511], [-3.13, 3.257, 12.516], [-5.891, 0.596, 12.492], [-8.608, -2.133, 12.499], [-11.435, -4.832, 12.512], [-4.043, 6.977, 12.537], [-6.881, 4.319, 12.497], [-9.622, 1.57, 12.481], [-0.292, 5.857, 12.501], [-4.915, 10.757, 12.514], [-7.722, 8.069, 12.522], [-10.568, 5.332, 12.512], [-1.244, 9.597, 12.516], [0.0, 0.0, 9.845], [-0.93, 3.756, 9.845], [-3.718, 1.073, 9.845], [-6.506, -1.61, 9.845], [-9.295, -4.293, 9.845], [-1.859, 7.513, 9.845], [-4.648, 4.83, 9.845], [-7.436, 2.147, 9.845], [-10.224, -0.537, 9.845], [-2.788, 11.27, 9.845], [-5.577, 8.586, 9.845], [-8.366, 5.903, 9.845], [-11.154, 3.22, 9.845], [-1.549, 1.61, 8.457], [-2.479, 5.366, 8.457], [-5.267, 2.683, 8.457], [-8.056, 0.0, 8.457], [-10.844, -2.683, 8.457], [-3.408, 9.123, 8.457], [-6.197, 6.44, 8.457], [-8.985, 3.756, 8.457], [-11.774, 1.073, 8.457], [-4.338, -1.073, 8.457], [-7.126, -3.756, 8.457], [-9.915, 7.513, 8.457], [-0.62, 11.806, 8.457], [-2.169, -0.537, 7.009], [-3.098, 3.22, 7.009], [-5.887, 0.537, 7.009], [-8.675, -2.147, 7.009], [-11.464, -4.83, 7.009], [-4.028, 6.976, 7.009], [-6.816, 4.293, 7.009], [-9.605, 1.61, 7.009], [-0.31, 5.903, 7.009], [-4.957, 10.733, 7.009], [-7.746, 8.05, 7.009], [-10.534, 5.366, 7.009], [-1.239, 9.66, 7.009]]}}], "notes_on_the_results": {"known_limit": "For monolayer α-In₂Se₃ (octahedral In down) on RhTe₂, the barriers depend on where in the sheet its HSE06 edges are lined up. If r²SCAN+rVV10's potential is read at the face that is away from the contact, in place of the innermost atoms, the electron barrier is about 0.10 eV higher, and the hole barrier as much lower, which is 7% of the sheet's gap. Which reading is the better is untested here, so that is an uncertainty, and not a correction. Both come from the same runs of our DFT code, and differ because the contact doesn't shift the potential evenly through the sheet.", "notes": ["in the second cell, the contact's top layer has distorted, by up to 0.09 Å, as in a charge density wave that fits this cell or by the sheet's pull, while the slab's bottom was held flat, so the barriers and the step in the vacuum level include any change that this makes in the contact", "the sheet is polar, so its ionisation energy and affinity are those of the side that faces the contact; on the free sheet's far side the vacuum level differs from that side's by −1.36 eV, in r²SCAN", "in the slab's own method the sheet's conduction edge lies at −0.23 eV from the Fermi level, so with 0.1 eV of smearing electrons enter that band and hold the Fermi level there; the electron barrier uses HSE06's edge with its spin–orbit shift, which lies at +0.13 eV from that one"]}, "run_times": ["starting structure from the learned potential PET-MAD, 2 runs (11 to 138 atoms): 25 to 49 s each on 16 vCPUs (AMD EPYC).", "r²SCAN+rVV10 relaxation in our DFT code (11 atoms): 42 s on 16 vCPUs (AMD EPYC).", "r²SCAN+rVV10 single point in our DFT code (11 atoms): 39 s on 16 vCPUs (AMD EPYC).", "r²SCAN+rVV10 single points on the whole and its two parts in our DFT code (11 atoms): 55 s on 16 vCPUs (AMD EPYC).", "r²SCAN+rVV10 relaxation in our DFT code (138 atoms): 1,590 s on 60 vCPUs (AMD EPYC).", "r²SCAN+rVV10 single point in our DFT code (138 atoms): 376 s on 60 vCPUs (AMD EPYC).", "r²SCAN+rVV10 single points on the whole and its two parts in our DFT code (138 atoms): 334 s on 60 vCPUs (AMD EPYC)."]}